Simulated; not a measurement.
{"title": "AlCH₃(g) + H* → AlH(CH₃)*, at a surface N atom on H-covered AlN(000-1)", "sort": "insertion in a surface bond", "process": "epitaxy on AlN from the vapour, or its doping, pretreatment or contamination", "equation": "AlCH₃(g) + H* → AlH(CH₃)*", "surface": "H-covered AlN(000-1): the face that ends in N. Three top atoms in four bear H. The site is a surface N atom. In the equation, * marks a group on the surface.", "molecules": ["monomethylaluminium"], "series": [{"series": "insertion in a surface bond, as the crystal changes (reaction: AlCH₃(g) + H* → AlH(CH₃)*; face: (000-1); cover of the other sites: H)", "what_changes": "the crystal", "here": "AlN, at a surface N atom, with one top atom in four uncovered"}, {"series": "insertion in a surface bond, as the reaction changes (crystal: AlN; face: (000-1); cover of the other sites: H; at a surface N atom, with one top atom in four uncovered)", "what_changes": "the reaction", "here": "AlCH₃(g) + H* → AlH(CH₃)*"}, {"series": "insertion in a surface bond, as the face changes (reaction: AlCH₃(g) + H* → AlH(CH₃)*; crystal: AlN; cover of the other sites: H)", "what_changes": "the face", "here": "(000-1), at a surface N atom, with one top atom in four uncovered"}], "method": {"slab": "The slab has 8 atomic layers, and was built at the bulk's r²SCAN+rVV10 lattice constants. Its lowest two layers are held, as is the underside's ending of H on three dangling bonds in four and NH₃ on the fourth. The top's reconstruction and cover were chosen, and weren't tested against others. For this record DFT relaxed all but the 45 held atoms of the slab's 126 (Al₄₈N₅₁H₂₇), in a periodic cell of 10.75 by 10.75 Å at 120° (1.00 nm²) that is 27.5 Å high. Any DFT that went into making the slab beforehand, as for its lattice constants, was done in our DFT code, another plane-wave PAW code.", "dft": "Plane-wave PAW DFT in VASP 6.6.1, with a cutoff of 500 eV, a 2×2 mesh of k-points shifted from Γ by 0.5 and 0.5 of a step, Gaussian smearing of 0.02 eV and a dipole correction. Each gas is one molecule in a box, at the same cutoff. The PAW datasets are VASP's Al, C_GW_new, H_GW and N_GW_new, whose projectors are applied in real space on slabs. Structures were converged on r²SCAN+rVV10's own forces, to 0.03 eV/Å unless a doubt says otherwise, by our optimiser, in which a learned potential only chooses the next point. Each energy is then a single point from a fresh start, with its total moment held at a whole number. Where a closed shell on a slab had orbitals that polarise easily, or a narrow gap, a start with opposed moments was tried too, and a triplet if that won, if the gap was narrow or, in r²SCAN+rVV10, if one atom had filled and empty levels close together. A molecule with a small gap was tried at other total moments. Other methods began from r²SCAN+rVV10's moments, and on a slab kept an open shell's total. The lowest state is given, and that search can miss a lower one. The values in HSE06-D3(BJ), rev-vdW-DF2 and RPBE are such single points on r²SCAN+rVV10's structures, and not those methods' own minima or saddles. RPBE has no dispersion term, so can put a state that dispersion binds, as it does a large adsorbed molecule, far too high. Short launches in RPBE start each run, seed its spins, and print the charges of r²SCAN+rVV10's orbitals, which they then hold still. Their energies and forces, of which VASP can warn, aren't used.", "search": "Paths were searched with the potential PET-MAD (PET-MAD-S 1.6, learned from r²SCAN without spin), with D3(BJ) added. From 1 choice of reacting atoms it relaxed 112 poses with the bonds half made, tried to climb from 16 of them to saddles, and drove the bonds from 10 other starts, and found 9 paths, repeats included. 2 of the lowest paths were then tried in DFT. The record gives one that runs downhill from the gas if there is one, and otherwise the lowest, preferring those without side reactions. Each saddle has a negative curvature in DFT, and was followed down on both sides. A lower path, or another reaction altogether, may exist. Any barrier between the gas and the path's start wasn't searched for in DFT.", "zero_point_terms": "They are harmonic, from the vibrations of 10 atoms at and around the reacting bonds, with all the others held. Each is for r²SCAN+rVV10's own states, and needn't suit a method whose value is between others. DFT's are from central differences of 0.03 Å, which soften the turning of an X–H, so that a free H₂'s or HF's reads up to about 200i cm⁻¹. "}, "known_errors": ["This sort of step hasn't been checked against measurements. Where 17 of our saddles' energies from the gas were set against experiments, mostly for small molecules on silicon and metals, r²SCAN+rVV10 was off by 0.38 eV on average (70% of their mean size), and too low in 16. On the same structures the error was 0.30 eV (55%) in rev-vdW-DF2, 0.28 eV (51%) in RPBE. These checks, and any counts of repeated searches, are from calculations in our DFT code, another code. On our DFT code's structures for 81 cases, VASP's barriers and energies differed from that code's by a mean 0.016 eV in r²SCAN+rVV10 (1.4% of their mean size), by 0.009 eV or less in HSE06-D3(BJ) and RPBE (under 1%), and by 0.031 eV in rev-vdW-DF2 (3%). In the 38 quickest of 64 cases that were repeated whole, r²SCAN+rVV10's values differed by a median 0.013 eV (1%). But three of those searches ended with another path or site, and had values up to fourfold, or 1.5 eV, apart.", "In 94 random steps of this kind, a second search with two to four times the tries found a path more than 0.1 eV lower, or one with no barrier, in 6, where barriers averaged 1.0 eV. Six slower ones hadn't ended, and neither search can find a mechanism that wasn't among its routes.", "In our DFT code, a finer k-mesh moved barriers and reaction energies by under 0.01 eV on average (under 1%), and by 0.17 eV at most.", "Energies are electronic ones, extrapolated to no smearing, with no zero-point, thermal or entropy terms and no spin–orbit coupling. They hold for this slab and coverage, and the slab's size wasn't varied for this case."], "reacting_bonds": {"site_and_mechanism": "the Al atom enters the N–H bond", "bonds_to_form": ["Al127–N5", "Al127–H125"], "bonds_to_break": ["N5–H125"]}, "outcome": "One saddle was found on the path.", "values": [{"quantity": "barrier", "definition": "The energy of the saddle less that of the path's start.", "eV": {"r²SCAN+rVV10": 0.82, "HSE06-D3(BJ)": 0.94, "rev-vdW-DF2": 0.79, "RPBE": 0.75}, "agreement": "The slab's 3 methods with dispersion span 0.15 eV, or 18% of r²SCAN+rVV10's value.", "zero_point_term_to_add_eV": {"r²SCAN+rVV10": -0.16}}, {"quantity": "saddle's energy from the gas", "definition": "The energy of the saddle less that of the reactants apart. It's negative where the saddle lies below the gas's level.", "eV": {"r²SCAN+rVV10": -0.87, "HSE06-D3(BJ)": -0.82, "rev-vdW-DF2": -0.72, "RPBE": -0.09}, "agreement": "The slab's 3 methods with dispersion agree on the sign, and span 0.15 eV, or 17% of r²SCAN+rVV10's value. RPBE, without dispersion, has the same sign as r²SCAN+rVV10.", "zero_point_term_to_add_eV": {"r²SCAN+rVV10": -0.09}}, {"quantity": "reverse barrier", "definition": "The energy of the saddle less that of the path's end.", "eV": {"r²SCAN+rVV10": 2.18, "HSE06-D3(BJ)": 2.19, "rev-vdW-DF2": 2.0, "RPBE": 2.02}, "agreement": "The slab's 3 methods with dispersion span 0.19 eV, or 9% of r²SCAN+rVV10's value.", "zero_point_term_to_add_eV": {"r²SCAN+rVV10": -0.09}}, {"quantity": "adsorption energy", "definition": "The energy of the path's start less that of the reactants apart. It's negative where the gas binds, before it reacts. Only places near the reacting sites were searched.", "eV": {"r²SCAN+rVV10": -1.69, "HSE06-D3(BJ)": -1.76, "rev-vdW-DF2": -1.51, "RPBE": -0.84}, "agreement": "The slab's 3 methods with dispersion agree on the sign, and span 0.25 eV, or 15% of r²SCAN+rVV10's value. RPBE, without dispersion, has the same sign as r²SCAN+rVV10.", "zero_point_term_to_add_eV": {"r²SCAN+rVV10": 0.07}}, {"quantity": "reaction energy", "definition": "The energy of the path's end less that of the reactants apart. It's negative where the step releases energy. The product is the minimum in which this path ends, and may not be the lowest.", "eV": {"r²SCAN+rVV10": -3.05, "HSE06-D3(BJ)": -3.01, "rev-vdW-DF2": -2.72, "RPBE": -2.11}, "agreement": "The slab's 3 methods with dispersion agree on the sign, and span 0.33 eV, or 11% of r²SCAN+rVV10's value. RPBE, without dispersion, has the same sign as r²SCAN+rVV10.", "zero_point_term_to_add_eV": {"r²SCAN+rVV10": 0.0}}], "rate_constants": {"about": "log₁₀ of rates in s⁻¹ over one saddle at one site, by harmonic transition-state theory. Each takes its method's energies, and r²SCAN+rVV10's quantum vibrations of the atoms that the zero-point terms cover, with those under 50 cm⁻¹ raised to that. The spread is that of the methods with dispersion. It isn't the whole error, since tunnelling, other paths, anharmonic motion and the other atoms' entropy are left out. None is given where a barrier is too low for the theory, or from a molecule that the method binds by under 3kT. They haven't been checked against measurements, and aren't rates of growth or etching.", "tables": [{"of": "From the gas over the saddle. It's for a free site and an ideal gas at 1 Torr, and holds while adsorbed molecules mostly desorb again. None is given where they would mostly fill the site.", "rates": [{"celsius": 1600, "log10_per_second": {"r²SCAN+rVV10": null, "HSE06-D3(BJ)": null, "rev-vdW-DF2": 4.4, "RPBE": 2.7}}]}, {"of": "From the path's start over the saddle. The molecule can desorb instead, so this doesn't rank gases by how readily they react.", "rates": [{"celsius": 1100, "log10_per_second": {"r²SCAN+rVV10": 10.4, "HSE06-D3(BJ)": 10.0, "rev-vdW-DF2": 10.6, "RPBE": 10.7}, "spread_in_decades": 0.6}, {"celsius": 1350, "log10_per_second": {"r²SCAN+rVV10": 10.8, "HSE06-D3(BJ)": 10.5, "rev-vdW-DF2": 11.0, "RPBE": 11.1}, "spread_in_decades": 0.5}, {"celsius": 1600, "log10_per_second": {"r²SCAN+rVV10": 11.2, "HSE06-D3(BJ)": 10.8, "rev-vdW-DF2": 11.3, "RPBE": 11.4}, "spread_in_decades": 0.5}]}, {"of": "Backwards from the path's end over the saddle.", "rates": [{"celsius": 1100, "log10_per_second": {"r²SCAN+rVV10": 5.7, "HSE06-D3(BJ)": 5.6, "rev-vdW-DF2": 6.4, "RPBE": 6.3}, "spread_in_decades": 0.8}, {"celsius": 1350, "log10_per_second": {"r²SCAN+rVV10": 6.9, "HSE06-D3(BJ)": 6.9, "rev-vdW-DF2": 7.5, "RPBE": 7.4}, "spread_in_decades": 0.6}, {"celsius": 1600, "log10_per_second": {"r²SCAN+rVV10": 7.8, "HSE06-D3(BJ)": 7.8, "rev-vdW-DF2": 8.3, "RPBE": 8.2}, "spread_in_decades": 0.5}]}]}, "notes": ["HSE06-D3(BJ)'s exact exchange is on VASP's coarser grid (PRECFOCK = Fast). "], "states": {"about": "All of these are r²SCAN+rVV10's, unless a key names another method. An atom's number is its place in the cell, and a bonded neighbour is any atom within about 1.3 times the sum of the covalent radii, which at a saddle can be a mere contact. Energies count from the surface before the step, with any arriving gas far away. An imaginary wavenumber is from DFT's curvature along a direction that the optimiser's model gave, so its size is roughly a lower limit. Stiff vibrations are the harmonic ones above 1300 cm⁻¹, of the atoms around the reacting bonds alone. A slab's gap and edges are those of the whole thin slab at its k-points, surface states and underside included, so they aren't the material's own. Those points omit Γ, so they can overstate even the slab's gap, and serve only to compare states. Where a molecule has no bound empty level, its LUMO is a state of its box. The dipole is the whole cell's, and is positive where its positive end is on top. Bader's charges are from VASP's smooth valence density, in basins that critic2 found, and in tests lay up to 0.23 e from those of our DFT code (about 6% of Si's, and 10% of H's). ", "in_order": [{"state": "the surface before the step", "is": "a minimum", "lengths_Å": {"N5–H125": 1.02}, "stiff_vibrations_per_cm": [3413], "bonded_neighbours_Å": {"N5": "H125 1.02, Al18 1.89, Al19 1.91, Al15 1.91", "H125": "N5 1.02"}, "bader_charges_e": {"N5": -2.04, "H125": 0.41}, "gap_eV": {"r²SCAN+rVV10": 3.58, "HSE06-D3(BJ)": 4.06}, "band_edges_from_the_vacuum_eV": {"r²SCAN+rVV10": {"highest_filled": -4.28, "lowest_empty": -0.69}, "HSE06-D3(BJ)": {"highest_filled": -4.77, "lowest_empty": -0.71}}, "dipole_e_Å": 1.01}, {"state": "the arriving gas", "is": "a molecule of AlCH₃", "stiff_vibrations_per_cm": [1409, 1410, 2969, 3051, 3056], "bonded_neighbours_Å": {"Al127": "C128 1.98"}, "bader_charges_e": {"Al127": 0.78}, "homo_lumo_gap_eV": {"r²SCAN+rVV10": 2.9, "HSE06-D3(BJ)": 3.47}}, {"state": "the path's start", "is": "a minimum", "energy_eV": -1.69, "lengths_Å": {"Al127–N5": 3.5, "Al127–H125": 2.94, "N5–H125": 1.03}, "stiff_vibrations_per_cm": [1426, 1448, 2936, 3006, 3063, 3269], "bonded_neighbours_Å": {"N5": "H125 1.03, Al18 1.88, Al15 1.89, Al19 1.90", "H125": "N5 1.03", "Al127": "N1 1.99, C128 2.02"}, "bader_charges_e": {"N5": -2.09, "H125": 0.43, "Al127": 0.92, "sum over the atoms from the gas": 0.12}, "gap_eV": {"r²SCAN+rVV10": 1.76, "HSE06-D3(BJ)": 2.29}, "dipole_e_Å": 0.24, "other_bonds_since_the_reactants": "N1–Al127 formed"}, {"state": "the saddle", "is": "a saddle", "energy_eV": -0.87, "lengths_Å": {"Al127–N5": 3.14, "Al127–H125": 1.9, "N5–H125": 1.5}, "angles_deg": {"H125–N5–Al127": 25, "N5–H125–Al127": 135}, "imaginary_wavenumber_per_cm": 1249, "stiff_vibrations_per_cm": [1421, 1438, 2961, 3029, 3092], "bonded_neighbours_Å": {"N5": "Al18 1.84, Al15 1.84, Al19 1.87", "H125": "Al127 1.90", "Al127": "H125 1.90, N1 1.90, C128 1.99"}, "bader_charges_e": {"N5": -2.15, "H125": -0.28, "Al127": 1.64, "sum over the atoms from the gas": 0.87}, "gap_eV": {"r²SCAN+rVV10": 2.16, "HSE06-D3(BJ)": 2.73}, "dipole_e_Å": 0.63, "other_bonds_since_the_reactants": "N1–Al127 formed"}, {"state": "the path's end", "is": "a minimum", "energy_eV": -3.05, "lengths_Å": {"Al127–N5": 2.0, "Al127–H125": 1.62, "N5–H125": 2.96}, "stiff_vibrations_per_cm": [1441, 1458, 1758, 2984, 3049, 3069], "bonded_neighbours_Å": {"N5": "Al18 1.88, Al15 1.88, Al19 1.93, Al127 2.00", "H125": "Al127 1.62", "Al127": "H125 1.62, C128 1.98, N5 2.00, N1 2.02"}, "bader_charges_e": {"N5": -2.4, "H125": -0.75, "Al127": 2.31, "sum over the atoms from the gas": 1.55}, "gap_eV": {"r²SCAN+rVV10": 3.99, "HSE06-D3(BJ)": 4.54}, "dipole_e_Å": 0.53, "other_bonds_since_the_reactants": "N1–Al127 formed"}]}, "structures": {"about": "Positions in Å of the reacting groups and the atoms that hold them, with the vacuum along +z. The slab is periodic in its plane, so two bonded atoms may be printed a cell apart. The minima and saddles are r²SCAN+rVV10's.", "the path's start": "N1 1.79 0.00 16.40; N5 1.80 3.11 16.31; Al15 0.91 1.53 15.76; Al18 3.59 3.11 15.73; Al19 0.93 4.71 15.77; H125 1.80 3.03 17.33; Al127 1.69 0.28 18.36; C128 1.83 -1.57 19.16; H129 1.87 -1.47 20.25; H130 0.96 -2.23 18.97; H131 2.73 -2.14 18.88", "the saddle": "N1 1.79 0.02 16.38; N5 1.80 3.07 16.32; Al15 0.92 1.58 15.70; Al18 3.54 3.11 15.75; Al19 0.96 4.66 15.82; H125 1.76 2.36 17.64; Al127 1.78 0.55 18.20; C128 1.88 -1.08 19.34; H129 1.92 -0.88 20.41; H130 0.99 -1.71 19.17; H131 2.75 -1.71 19.10", "the path's end": "N1 1.79 0.14 16.42; N5 1.80 2.96 16.43; Al15 0.86 1.57 15.58; Al18 3.54 3.10 15.75; Al19 0.97 4.61 15.87; H125 0.48 1.53 18.65; Al127 1.89 1.56 17.86; C128 3.37 1.52 19.17; H129 3.94 2.46 19.22; H130 2.92 1.39 20.16; H131 4.11 0.71 19.07"}, "run_times": ["relaxations with the learned potential PET-MAD and D3(BJ) (126 atoms): 33 s on 8 vCPUs (AMD EPYC).", "search for the step's paths with the learned potential PET-MAD and D3(BJ) (131 atoms): 2,716 s on 16 vCPUs (AMD EPYC).", "r²SCAN+rVV10 relaxation in VASP, with the learned potential PET-MAD choosing the steps, 4 runs (126 to 131 atoms): 336 to 2,085 s each on 32 vCPUs (AMD EPYC).", "r²SCAN+rVV10 single point in VASP, after a rough start in RPBE, 7 runs (126 to 131 atoms): 293 to 410 s each on 32 vCPUs (AMD EPYC, Intel Xeon).", "r²SCAN+rVV10 relaxation of a molecule in VASP, with the learned potential PET-MAD choosing the steps (5 atoms): 124 s on 8 vCPUs (AMD EPYC).", "r²SCAN+rVV10 single point of a molecule in VASP, after a rough start in RPBE (5 atoms): 169 s on 8 vCPUs (AMD EPYC).", "r²SCAN+rVV10 search for saddles and their ends in VASP, with the learned potential PET-MAD choosing the steps (131 atoms): 7,146 s on 32 vCPUs (AMD EPYC).", "rev-vdW-DF2 single point of a molecule in VASP, after a rough start in RPBE (5 atoms): 122 s on 8 vCPUs (Intel Xeon).", "RPBE single point of a molecule in VASP, after a rough start in RPBE (5 atoms): 47 s on 8 vCPUs (Intel Xeon).", "HSE06-D3(BJ) single point of a molecule in VASP, after a rough start in RPBE (5 atoms): 81 s on 8 vCPUs (AMD EPYC).", "rev-vdW-DF2 single point in VASP, after a rough start in RPBE, 4 runs (126 to 131 atoms): 311 to 432 s each on 16 vCPUs (AMD EPYC, Intel Xeon).", "RPBE single point in VASP, after a rough start in RPBE, 4 runs (126 to 131 atoms): 202 to 269 s each on 16 vCPUs (AMD EPYC, Intel Xeon).", "HSE06-D3(BJ) single point in VASP, after a rough start in RPBE, 4 runs (126 to 131 atoms): 1,975 to 2,888 s each on 32 vCPUs (AMD EPYC, Intel Xeon).", "r²SCAN+rVV10 force constants by finite differences in VASP, 4 runs (126 to 131 atoms): 4,224 to 6,918 s each on 32 vCPUs (AMD EPYC, Intel Xeon).", "r²SCAN+rVV10 force constants by finite differences in VASP (5 atoms): 651 s on 8 vCPUs (AMD EPYC)."]}